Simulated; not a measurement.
{"step": "RhCl(PF3)2* + Si* → Rh(PF3)2* + SiCl*", "face": "Rh(100)", "about": "Part of a network of reactions for the thermal atomic layer deposition of Rh on itself. The slab was cut from the crystal at rev-vdW-DF2's lattice (a = 3.811 Å), and is 7.6 Å thick, with its lowest 60% of atoms held. In rev-vdW-DF2 its surface energy is 14% above that of the lowest face that was tried, (111). In rev-vdW-DF2's tests of this slab with Cl, CO and an adatom, a finer k-mesh than the energies' moved an energy of adsorption by up to 0.01 eV (0.6%), a wider cell (where the site was the same) by 0.007 eV (0.4%), and more held layers by 0.02 eV (1.1%), where the percentages are of those energies' mean size.", "method": "Plane-wave PAW DFT in our DFT code. rev-vdW-DF2 made the structures and vibrations, from starts that learned potentials proposed, and r²SCAN+rVV10, optB88-vdW and RPBE are single points on those structures. optB88-vdW is close kin to rev-vdW-DF2, so their agreement shows little, and RPBE has no dispersion, so it binds large fragments too weakly. A star marks what is adsorbed. Each fragment is alone in its cell on a clean face, where a film that grows is crowded and rough. Energies are electronic, with no zero-point energy unless they say so. The slab is Rh125, with its lowest 75 atoms held, in a cell of 1.82 nm² by 25 Å, with a dipole correction. Its k-mesh is 2×2 shifted for structures and 3×3 shifted for energies, which are extrapolated from a Gaussian smearing of 0.2 eV. Each energy had a search for lower electronic states. rev-vdW-DF2's also tested for a magnet, and the other methods have spin only where it found one. Reactants and products are each at their lowest found, and apart, from runs that aren't among those timed here. For a metal complex that any cycle doses, a whole silane, H2, O2, O3 and N2O, that is only among the forms in which it lands from the gas.", "search": "The learned potential PET-MAD began 36 scans and 80 guesses with the bonds half made, and refined the lowest.", "known_errors": ["Against 9 binding energies of H, O and small molecules on Ru, Rh and Ir, derived from measurements, the mean absolute error was 0.33 eV (29% of the mean size) in rev-vdW-DF2, 0.49 (43%) in r²SCAN+rVV10, 0.33 (29%) in optB88-vdW and 0.29 (25%) in RPBE. In rev-vdW-DF2, all of them were too strong. RPBE's error is mostly that of NH₃ and two alkanes, which it binds too weakly or not at all. In rev-vdW-DF2, 7 differences between them of over 0.2 eV (0.61 on average) were 25% off, and 100% had the right sign. So rev-vdW-DF2 missed our pass mark (0.2 eV and 25%, with differences under 50% off and 85% right in sign). Trends between faces are barely tested. No measured case had a halogen, a precursor or a large ligand, or was on Mo or a compound.", "In all 26 whole reactions that were checked against tabulated enthalpies (of metal halides, carbonyls and RuO₄), all four methods put the way from the gaseous precursor to the film too far uphill, by a mean 1.6 to 1.9 eV a molecule (47% to 57% of the mean size). Their spread doesn't show this error, and how it's shared among the steps is unknown.", "A random 162 steps were searched again on PET-MAD alone, about three times as hard and from another seed. In rev-vdW-DF2 its top was over 0.1 eV lower (about 14% of a typical barrier) in 24, and that much higher in 11. Only 10 of the lower ones were converged saddles that lead to the products, and those were at most 0.5 eV lower.", "As a test of the program alone, VASP made r²SCAN+rVV10 single points on the same structures for 1099 steps of smaller fragments without spin. Its barriers differed from our DFT code's by a mean 0.004 eV (0.6% of their mean size), and by at most 0.03."], "outcome": "Its barrier is unknown, which doesn't show that the step is slow. The search with the potential found no path from these reactants to these products.", "reaction_energy_eV": {"rev-vdW-DF2": -0.11, "r²SCAN+rVV10": -0.19, "optB88-vdW": -0.06, "RPBE": -0.16, "range": "0.13 eV, 100% of their mean size (0.13 eV without RPBE)", "signs": "agree"}, "notes": ["Whatever has over nine atoms other than H is in a wider cell than the rest. Each energy is taken against its own cell's clean slab."], "doubts": ["Some of these results are doubtful; see the notes after them."], "notes_on_the_results": {"doubts": ["RhCl(PF3)2* is 0.17 eV higher in rev-vdW-DF2 in the lowest pose found with no bond past the usual limit.", "Rh(PF3)2* has a ligand that touches its Rh only by another atom than the usual P, which is 3.09 Å away.", "Rh(PF3)2* has a ligand that touches its Rh only by another atom than the usual P, which is 3.09 Å away."]}, "run_times": ["a search for a fragment's poses with the learned potential PET-MAD (135 atoms): 3,887 s on 16 vCPUs (Intel Xeon).", "a search for a step's saddles with the learned potential PET-MAD (136 atoms): 6,827 s on 16 vCPUs (AMD EPYC)."]}